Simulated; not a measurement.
{"formula": "AgSbF6", "space_group": "Ia-3", "property": "Seebeck coefficient against doping and temperature", "of": {"carriers": "electrons"}, "method": {"name": "Boltzmann equation at a constant relaxation time, on r²SCAN's bands with spin–orbit coupling", "program": "The DFT code and BoltzTraP2 26.3.1", "known_error": "In our only tests with gaps over 1 eV in r²SCAN, on three oxides and TiCoSb, whose gaps reach 2.2 eV, it fell short of all 14 measured coefficients, typically by a third."}, "notes": ["BoltzTraP2 interpolated the bands from 24 k-points that symmetry leaves distinct, and misses further points near the edges by about 1 meV.", "Each mass is that of one parabolic band with as many electrons and the same conductivity or Seebeck coefficient.", "While one sign of carrier conducts, the coefficient depends on how the relaxation time changes with energy, and not on its length. The second set of values has scattering in proportion to the density of states, which in doped crystals missed measurements by more, nearly always falling short, and sometimes had the wrong sign.", "Doping only moves the Fermi level in the static crystal's bands, which is crude at 10²¹ per cm³. Phonon drag and polarons are left out, and whether the crystal can be so doped or so heated isn't calculated.", "The remaining notes are on the crystal's structure and ground state.", "r²SCAN puts Cu's and Ag's filled d levels too high, so such a compound's gap is typically 1 to 2 eV too narrow, and can close.", "With spin–orbit coupling a gap in r²SCAN is usually too narrow, so it needn't be nearer the real one than the gap without."], "caution": "Some of these results are doubtful; see the notes after them.", "structure": {"cell": {"a": 9.72}, "sites": [["Ag", "8a", 0, 0, 0], ["Sb", "8b", 0.25, 0.25, 0.25], ["F", "48e", 0.1039, 0.1361, 0.3118]], "relaxed_in": "r²SCAN", "starting_structure": "a measured one from the Crystallography Open Database"}, "values": {"net_doping_per_cm3": [1e+18, 1e+19, 1e+20, 1e+21], "seebeck_coefficient_microvolt_per_K": {"300 K": [-418, -227, -76, null], "600 K": [-508, -312, -133, null], "900 K": [-561, -364, -177, null]}, "seebeck_coefficient_with_scattering_by_density_of_states_microvolt_per_K": {"300 K": [-368, -183, -52, null], "600 K": [-461, -267, -97, null], "900 K": [-512, -316, -135, null]}, "conductivity_over_relaxation_time_1e18_per_ohm_m_s": {"300 K": [0.05, 0.5, 4.9, null], "600 K": [0.049, 0.49, 4.9, null], "900 K": [0.048, 0.48, 4.8, null]}, "fermi_level_above_the_conduction_band_bottom_eV": {"300 K": [-0.06, 0.01, 0.14, null], "600 K": [-0.18, -0.05, 0.12, null], "900 K": [-0.31, -0.13, 0.09, null]}, "conductivity_mass_in_electron_masses": {"300 K": [0.56, 0.57, 0.57, null], "600 K": [0.57, 0.57, 0.58, null], "900 K": [0.58, 0.58, 0.59, null]}, "seebeck_mass_in_electron_masses": {"300 K": [0.56, 0.56, 0.56, null], "600 K": [0.56, 0.56, 0.56, null], "900 K": [0.56, 0.56, 0.56, null]}, "highest_power_factor_over_relaxation_time_1e10_W_per_m_K2_s": {"300 K": 3.2, "600 K": 8.6, "900 K": 16}, "doping_at_that_power_factor_per_cm3": {"300 K": 4e+19, "600 K": 9e+19, "900 K": 6e+20}, "seebeck_coefficient_at_that_power_factor_microvolt_per_K": {"300 K": -129, "600 K": -138, "900 K": -75}, "with_a_coefficient_of_at_least_100_microvolt_per_K": {"highest_power_factor_over_relaxation_time_1e10_W_per_m_K2_s": {"900 K": 16}, "doping_at_that_power_factor_per_cm3": {"900 K": 2e+20}, "seebeck_coefficient_at_that_power_factor_microvolt_per_K": {"900 K": -123}}, "gap_of_these_bands_eV": 2.11}, "ground_state": {"method": "r²SCAN", "program": "dft", "energy_above_hull_meV_per_atom": 0, "magnetic_order": "none"}, "notes_on_the_results": {"notes": ["The bands have a gap of 2.11 eV, against a gap of 2.26 eV without spin–orbit coupling.", "Within 0.3 eV of their bottom, the conduction bands have minima at Γ (one valley).", "A null Seebeck coefficient at one doping is where the Fermi level would lie over 0.5 eV beyond the gap, which wasn't calculated.", "The highest power factor is sought among the dopings of 10¹⁷ to 10²¹ per cm³ that give the coefficient the carriers' own sign, and leave the Fermi level within 0.5 eV of the gap. At 900 K its coefficient is under 100 μV/K in size, so the carriers' own conduction of heat would leave a poor thermoelectric.", "The remaining notes are on the crystal's structure and ground state.", "Learned potentials relaxed some other structures of this formula and put them higher, and DFT didn't calculate them, so one may still be lower.", "The ground state's band edges weren't searched for again with spin–orbit coupling, so its gap with that may be too wide."]}, "run_times": {"this_property": ["r²SCAN+SOC single point with band energies, 3 runs (32 atoms, 3×3×3 k-mesh): from 10 s (bands at 2 k-points) to 37 s (bands at 35 k-points) on 16 vCPUs (AMD EPYC), summing to 61 s.", "BoltzTraP2, band interpolation and Boltzmann transport (32 atoms, 21 bands, 24 irreducible k-points): 7 s on 4 vCPUs (AMD EPYC).", "BoltzTraP2, band interpolation and search for valleys (32 atoms, 21 bands, 24 irreducible k-points): 3 s on 4 vCPUs (AMD EPYC).", "Together these used 17 vCPU-minutes."]}}